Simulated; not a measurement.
{"material": "Pmmn CuTe(001) on Cmcm FeAl₆(111)", "family": "joints between two conductors", "design": {"substrate": "FeAl6", "film": "CuTe", "fit": 1}, "method": "One abrupt interface between two stoichiometric slabs in vacuum, at 0 K, with the film strained to the substrate. Indices are on the axes of each space group's standard setting. Each crystal was relaxed beforehand in r²SCAN+rVV10 in VASP. The learned potential PET-MAD ranked its faces and endings, and with D3 chose the arrangement, and but for magnetic metals and some other magnets set the film's thinning and inner displacements and each slab's far face, which DFT holds as they are. r²SCAN+rVV10 in our DFT code (PAW, 480 eV, dipole correction) relaxed up to 6 Å on each side of the interface, and the same atoms of each slab alone, for up to three pairs of endings. The values are those of the pair with the highest work of separation less the cost of its two cuts, which is the potential's less what the bare slabs gain in DFT.", "check_against_measurements": {"summary": "The works were compared with published values for 30 pairs. The 6 pairs of solid elements, whose values rest on estimated surface energies, were 0.27 J/m² off (root mean square), but the 24 of a metal on a carbide, nitride or boride, mostly measured as liquid drops and then raised by 28% (the median by which the solid metals' calculated surface energies exceed their liquids' measured surface tensions), were 1.3 J/m² too high on average, and their differences hardly beat predicting none (1.15 against 1.26 J/m²). The work functions of 41 faces, nearly all of elements, were 0.31 eV off, and 0.11 eV too low on average. Works between other compounds, and the distance, are unchecked. About a fifth of the library was added after this comparison: most of its magnets, ordered alloys and semimetals, every crystal of over 24 atoms, and those with Pr, Nd or a noble gas.", "properties": {"work of separation": {"bar": "missed, with an error in a change of 1.18 J/m², against a bar of 0.45 and 1.44 for predicting no change", "least_change_taken_as_resolved": "1.45 J/m²"}, "contact potential": {"bar": "missed, with an error in a change of 0.41 eV, against a bar of 0.30 and 0.82 for predicting no change", "least_change_taken_as_resolved": "0.45 eV"}}}, "warnings": ["Nothing tests how far the two crystals would react in time, or whether this interface could be grown. Other faces, endings or oxygen contents can give very different values."], "caution": "Some of these results are doubtful; see the notes after them.", "substrate": {"formula": "FeAl6", "space_group": "Cmcm", "lattice_lengths_A": [7.368, 6.39, 8.665], "face": "(111)", "cells_in_the_ending": 1, "outer_planes_before_relaxing": "Al₂, FeAl₂ at 0.5 Å, Al at 0.8 Å, Al at 1.3 Å", "on_the_relaxed_bare_face": "each element's outermost atom lies at a depth of 0.0 Å for Al and 0.7 Å for Fe", "bare_work_function_eV": 4.37}, "film": {"formula": "CuTe", "space_group": "Pmmn", "lattice_lengths_A": [3.195, 3.984, 7.101], "face": "(001)", "cells_in_the_ending": 1, "outer_planes_before_relaxing": "Te, Cu at 1.7 Å, Cu at 2.2 Å", "on_the_relaxed_bare_face": "each element's outermost atom lies at a depth of 0.0 Å for Te and 1.7 Å for Cu", "note": "The lattice lengths are the unstrained crystal's, and the bare levels the strained film's.", "bare_work_function_eV": 4.46}, "fit": "12 cells of CuTe(001) on 3 of FeAl₆(111), with [1-10] along [11-2], in 145.1 Å² and 222 atoms; the film is strained by −0.1% and −4.9% in the plane and +2.1% along its normal", "values": {"work_of_separation_J_per_m2": 0.51, "shortest_distance_across_A": 2.62, "contact_potential_eV": 0.09}, "standard_errors": {}, "definitions": {"work_of_separation_J_per_m2": "The energy to part the interface into two relaxed slabs, with the film still strained.", "shortest_distance_across_A": "The shortest distance between an atom of the substrate and one of the film.", "contact_potential_eV": "The film's work function less the substrate's, on the bare faces that join."}, "search": ["the learned potential PET-MAD, with D3's dispersion, relaxed 32 placings, and has a work of separation of 0.76 J/m² for this one", "FeAl₆ ends, before relaxing and in one cell of its face, in Al₂, FeAl₂ at 0.5 Å, Al at 0.8 Å, Al at 1.3 Å", "CuTe ends, before relaxing and in one cell of its face, in Te, Cu at 1.7 Å, Cu at 2.2 Å"], "other_endings": [], "bonding": "shortest distance across 2.62 Å (Te–Fe, the film's atom first); contacts within 1.17 times their covalent radii and 0.7 Å of both atoms' shortest: Te–Fe 1.4 per nm² at 2.62–2.73 Å, Te–Al 8.3 per nm² at 2.70–2.96 Å", "structure": {"cell_A": [[0.69, 9.919, 0.0], [-14.63, 0.0, 0.0], [0.0, 0.0, 38.4]], "symbols": "Al Al Al Al Fe Al Al Al Al Fe Al Al Al Al Al Al Al Al Fe Al Al Al Al Fe Al Al Al Al Al Al Al Al Fe Al Al Al Al Fe Al Al Al Al Al Al Al Al Fe Al Al Al Al Fe Al Al Al Al Al Al Al Al Fe Al Al Al Al Fe Al Al Al Al Al Al Al Al Fe Al Al Al Al Fe Al Al Al Al Al Al Al Al Fe Al Al Al Al Fe Al Al Al Al Al Al Al Al Fe Al Al Al Al Fe Al Al Al Al Al Al Al Al Fe Al Al Al Al Fe Al Al Al Al Te Cu Cu Te Te Cu Cu Te Te Cu Cu Te Te Cu Cu Te Te Cu Cu Te Te Cu Cu Te Te Cu Cu Te Te Cu Cu Te Te Cu Cu Te Te Cu Cu Te Te Cu Cu Te Te Cu Cu Te Te Cu Cu Te Te Cu Cu Te Te Cu Cu Te Te Cu Cu Te Te Cu Cu Te Te Cu Cu Te Te Cu Cu Te Te Cu Cu Te Te Cu Cu Te Te Cu Cu Te Te Cu Cu Te Te Cu Cu Te", "substrate_atoms": 126, "positions_from_the_learned_potential_A": [[-4.94, 9.16, 6.82], [-8.42, 6.61, 6.82], [-7.37, 3.99, 7.1], [-5.04, 2.34, 7.02], [-7.45, 8.8, 7.44], [-7.48, 1.24, 7.17], [-6.07, 6.94, 7.93], [-4.91, 4.7, 8.23], [-9.21, 0.47, 9.0], [-8.56, 2.86, 9.09], [-6.11, 9.23, 9.29], [-8.48, 7.65, 9.39], [-7.35, 5.07, 9.59], [-6.15, 2.46, 9.6], [-5.7, 6.86, 10.91], [-9.38, 4.29, 10.98], [-8.14, 1.73, 11.27], [-5.65, 0.16, 11.36], [-8.2, 6.49, 11.55], [-7.39, 8.9, 11.68], [-6.9, 4.62, 12.22], [-5.66, 2.43, 12.63], [-4.43, 8.06, 13.21], [-9.23, 0.56, 13.31], [-6.87, 6.89, 13.5], [-9.28, 5.3, 13.57], [-8.05, 2.72, 13.86], [-6.84, 0.15, 13.93], [-6.44, 4.55, 15.15], [-5.26, 1.97, 15.24], [-8.22, 9.35, 15.48], [-5.74, 7.82, 15.6], [-8.9, 4.16, 15.74], [-8.19, 6.56, 15.87], [-7.7, 2.28, 16.57], [-6.41, 0.16, 17.04], [-5.21, 5.79, 17.41], [-4.42, 8.16, 17.58], [-7.53, 4.62, 17.77], [-5.27, 2.98, 17.74], [-8.89, 0.39, 18.18], [-6.97, 7.75, 18.1], [-0.06, 9.16, 6.82], [-3.54, 6.61, 6.82], [-2.49, 3.99, 7.1], [-0.16, 2.34, 7.02], [-2.57, 8.8, 7.44], [-2.61, 1.24, 7.17], [-1.2, 6.94, 7.93], [-0.04, 4.7, 8.23], [-4.33, 0.47, 9.0], [-3.69, 2.86, 9.09], [-1.23, 9.23, 9.29], [-3.6, 7.65, 9.39], [-2.47, 5.07, 9.59], [-1.28, 2.46, 9.6], [-0.83, 6.86, 10.91], [-4.51, 4.29, 10.98], [-3.26, 1.73, 11.27], [-0.77, 0.16, 11.36], [-3.33, 6.49, 11.55], [-2.51, 8.9, 11.68], [-2.02, 4.62, 12.22], [-0.79, 2.43, 12.63], [0.43, 8.06, 13.17], [-4.35, 0.56, 13.31], [-2.0, 6.87, 13.49], [-4.4, 5.29, 13.58], [-3.19, 2.72, 13.88], [-1.98, 0.17, 13.93], [-1.57, 4.5, 15.13], [-0.36, 1.96, 15.23], [-3.37, 9.35, 15.52], [-0.86, 7.81, 15.53], [-4.03, 4.18, 15.82], [-3.3, 6.59, 15.88], [-2.83, 2.31, 16.62], [-1.53, 0.14, 16.92], [-0.32, 5.75, 17.33], [0.51, 8.17, 17.4], [-2.66, 4.7, 17.79], [-0.43, 3.05, 17.66], [-4.01, 0.41, 18.11], [-2.04, 7.79, 18.01], [-9.82, 9.16, 6.82], [-13.3, 6.61, 6.82], [-12.24, 3.99, 7.1], [-9.91, 2.34, 7.02], [-12.33, 8.8, 7.44], [-12.36, 1.24, 7.17], [-10.95, 6.94, 7.93], [-9.79, 4.7, 8.23], [-14.08, 0.47, 9.0], [-13.44, 2.86, 9.09], [-10.99, 9.23, 9.29], [-13.35, 7.65, 9.39], [-12.22, 5.07, 9.59], [-11.03, 2.46, 9.6], [-10.58, 6.86, 10.91], [-14.26, 4.29, 10.98], [-13.01, 1.73, 11.27], [-10.52, 0.16, 11.36], [-13.08, 6.49, 11.55], [-12.27, 8.9, 11.68], [-11.77, 4.62, 12.22], [-10.54, 2.43, 12.63], [-9.32, 8.06, 13.16], [-14.1, 0.57, 13.3], [-11.75, 6.88, 13.49], [-14.15, 5.29, 13.58], [-12.92, 2.74, 13.89], [-11.73, 0.18, 13.9], [-11.29, 4.57, 15.22], [-10.15, 1.99, 15.2], [-13.1, 9.32, 15.43], [-10.6, 7.84, 15.52], [-13.76, 4.18, 15.8], [-13.03, 6.59, 15.85], [-12.56, 2.31, 16.63], [-11.25, 0.19, 17.03], [-10.04, 5.85, 17.53], [-9.25, 8.19, 17.35], [-12.39, 4.67, 17.84], [-10.09, 2.96, 17.69], [-13.78, 0.34, 18.07], [-11.74, 7.83, 18.04], [0.33, 9.23, 31.58], [-1.46, 0.97, 29.92], [-13.7, 0.15, 29.29], [-0.19, 1.79, 27.64], [0.27, 9.33, 24.56], [-1.34, 1.09, 22.89], [-13.73, 0.09, 22.28], [0.03, 1.91, 20.34], [-2.57, 2.62, 31.58], [-3.66, 4.28, 29.92], [-1.28, 3.45, 29.29], [-2.39, 5.1, 27.64], [-2.6, 2.67, 24.49], [-3.75, 4.28, 22.87], [-1.35, 3.49, 22.18], [-2.53, 5.02, 20.54], [-0.02, 4.27, 31.58], [-1.11, 5.93, 29.92], [-13.35, 5.11, 29.29], [0.16, 6.75, 27.64], [-0.07, 4.38, 24.32], [-0.87, 6.08, 22.52], [-13.08, 5.26, 22.35], [-0.08, 7.06, 19.77], [-2.23, 7.58, 31.58], [-3.32, 9.24, 29.92], [-0.93, 8.41, 29.29], [-2.74, 0.14, 27.64], [-2.17, 7.57, 24.17], [-3.27, 9.2, 22.53], [-0.69, 8.55, 22.05], [-2.61, 0.35, 20.52], [-5.12, 0.96, 31.58], [-6.22, 2.62, 29.92], [-3.83, 1.8, 29.29], [-4.95, 3.45, 27.64], [-5.02, 0.8, 24.37], [-6.25, 2.48, 22.87], [-3.75, 1.86, 22.23], [-5.08, 3.4, 20.57], [-4.78, 5.92, 31.58], [-5.87, 7.58, 29.92], [-3.49, 6.76, 29.29], [-4.6, 8.41, 27.64], [-4.74, 5.95, 24.5], [-6.02, 7.48, 22.93], [-3.69, 6.7, 22.11], [-4.57, 8.33, 20.28], [-6.99, 9.23, 31.58], [-8.77, 0.97, 29.92], [-6.38, 0.15, 29.29], [-7.5, 1.79, 27.64], [-6.96, 9.23, 24.53], [-8.79, 0.91, 22.85], [-5.7, 9.87, 22.19], [-7.5, 1.55, 20.58], [-9.89, 2.62, 31.58], [-10.98, 4.28, 29.92], [-8.59, 3.45, 29.29], [-9.71, 5.1, 27.64], [-9.82, 2.56, 24.53], [-10.82, 4.34, 23.03], [-8.6, 3.39, 22.21], [-9.23, 4.53, 19.84], [-7.33, 4.27, 31.58], [-8.43, 5.93, 29.92], [-6.04, 5.11, 29.29], [-7.16, 6.75, 27.64], [-7.24, 4.17, 24.54], [-8.53, 5.82, 23.06], [-6.17, 5.03, 22.28], [-7.27, 6.79, 20.75], [-9.54, 7.58, 31.58], [-10.63, 9.24, 29.92], [-8.25, 8.41, 29.29], [-10.05, 0.14, 27.64], [-9.51, 7.58, 24.71], [-10.64, 9.3, 23.11], [-8.45, 8.32, 22.37], [-10.28, 0.11, 20.72], [-12.44, 0.96, 31.58], [-13.53, 2.62, 29.92], [-11.15, 1.8, 29.29], [-12.26, 3.45, 27.64], [-12.52, 1.11, 24.51], [-13.62, 2.64, 22.75], [-11.15, 1.94, 22.3], [-12.22, 3.72, 20.6], [-12.09, 5.92, 31.58], [-13.19, 7.58, 29.92], [-10.8, 6.76, 29.29], [-11.92, 8.41, 27.64], [-12.08, 5.89, 24.73], [-13.24, 7.58, 23.12], [-10.81, 6.76, 22.58], [-11.92, 8.14, 20.84]], "relaxed_positions_A": [[-4.94, 9.16, 6.82], [-8.42, 6.61, 6.82], [-7.37, 3.99, 7.1], [-5.04, 2.34, 7.02], [-7.45, 8.8, 7.44], [-7.48, 1.24, 7.17], [-6.07, 6.94, 7.93], [-4.91, 4.7, 8.23], [-9.21, 0.47, 9.0], [-8.56, 2.86, 9.09], [-6.11, 9.23, 9.29], [-8.48, 7.65, 9.39], [-7.35, 5.07, 9.59], [-6.15, 2.46, 9.6], [-5.7, 6.86, 10.91], [-9.38, 4.29, 10.98], [-8.14, 1.73, 11.27], [-5.65, 0.16, 11.36], [-8.2, 6.49, 11.55], [-7.39, 8.9, 11.68], [-6.9, 4.62, 12.22], [-5.66, 2.43, 12.63], [-4.44, 8.05, 13.22], [-9.21, 0.56, 13.3], [-6.87, 6.89, 13.51], [-9.27, 5.3, 13.58], [-8.04, 2.72, 13.88], [-6.84, 0.15, 13.93], [-6.45, 4.53, 15.2], [-5.27, 1.95, 15.24], [-8.22, 9.34, 15.5], [-5.72, 7.8, 15.61], [-8.91, 4.15, 15.76], [-8.17, 6.55, 15.9], [-7.73, 2.26, 16.61], [-6.39, 0.15, 17.06], [-5.25, 5.77, 17.43], [-4.4, 8.13, 17.61], [-7.55, 4.59, 17.82], [-5.28, 2.9, 17.74], [-8.91, 0.37, 18.21], [-6.98, 7.79, 18.09], [-0.06, 9.16, 6.82], [-3.54, 6.61, 6.82], [-2.49, 3.99, 7.1], [-0.16, 2.34, 7.02], [-2.57, 8.8, 7.44], [-2.61, 1.24, 7.17], [-1.2, 6.94, 7.93], [-0.04, 4.7, 8.23], [-4.33, 0.47, 9.0], [-3.69, 2.86, 9.09], [-1.23, 9.23, 9.29], [-3.6, 7.65, 9.39], [-2.47, 5.07, 9.59], [-1.28, 2.46, 9.6], [-0.83, 6.86, 10.91], [-4.51, 4.29, 10.98], [-3.26, 1.73, 11.27], [-0.77, 0.16, 11.36], [-3.33, 6.49, 11.55], [-2.51, 8.9, 11.68], [-2.02, 4.62, 12.22], [-0.79, 2.43, 12.63], [0.42, 8.07, 13.18], [-4.34, 0.55, 13.31], [-2.01, 6.87, 13.51], [-4.4, 5.3, 13.6], [-3.2, 2.72, 13.87], [-1.97, 0.18, 13.93], [-1.59, 4.48, 15.14], [-0.36, 1.95, 15.22], [-3.36, 9.33, 15.53], [-0.84, 7.86, 15.54], [-4.05, 4.16, 15.82], [-3.26, 6.56, 15.95], [-2.84, 2.27, 16.61], [-1.47, 0.18, 16.99], [-0.37, 5.74, 17.24], [0.53, 8.17, 17.4], [-2.64, 4.63, 17.82], [-0.41, 2.95, 17.67], [-4.02, 0.44, 18.16], [-1.99, 7.84, 18.03], [-9.82, 9.16, 6.82], [-13.3, 6.61, 6.82], [-12.24, 3.99, 7.1], [-9.91, 2.34, 7.02], [-12.33, 8.8, 7.44], [-12.36, 1.24, 7.17], [-10.95, 6.94, 7.93], [-9.79, 4.7, 8.23], [-14.08, 0.47, 9.0], [-13.44, 2.86, 9.09], [-10.99, 9.23, 9.29], [-13.35, 7.65, 9.39], [-12.22, 5.07, 9.59], [-11.03, 2.46, 9.6], [-10.58, 6.86, 10.91], [-14.26, 4.29, 10.98], [-13.01, 1.73, 11.27], [-10.52, 0.16, 11.36], [-13.08, 6.49, 11.55], [-12.27, 8.9, 11.68], [-11.77, 4.62, 12.22], [-10.54, 2.43, 12.63], [-9.31, 8.06, 13.18], [-14.09, 0.56, 13.29], [-11.75, 6.87, 13.5], [-14.14, 5.31, 13.58], [-12.92, 2.73, 13.87], [-11.71, 0.18, 13.91], [-11.3, 4.53, 15.23], [-10.14, 1.98, 15.22], [-13.07, 9.34, 15.47], [-10.6, 7.84, 15.52], [-13.8, 4.17, 15.76], [-13.0, 6.59, 15.89], [-12.58, 2.3, 16.64], [-11.23, 0.19, 17.02], [-10.09, 5.84, 17.5], [-9.26, 8.17, 17.35], [-12.44, 4.65, 17.84], [-10.12, 2.95, 17.73], [-13.76, 0.39, 18.12], [-11.71, 7.89, 18.06], [0.34, 9.22, 31.81], [-1.45, 0.96, 30.15], [-13.69, 0.14, 29.52], [-0.18, 1.78, 27.87], [0.29, 9.32, 24.73], [-1.33, 1.06, 23.02], [-13.75, 0.06, 22.43], [0.05, 1.9, 20.51], [-2.56, 2.61, 31.81], [-3.66, 4.26, 30.15], [-1.27, 3.44, 29.52], [-2.39, 5.09, 27.87], [-2.65, 2.65, 24.57], [-3.84, 4.21, 22.9], [-1.37, 3.45, 22.31], [-2.45, 5.0, 20.65], [-0.01, 4.26, 31.81], [-1.1, 5.92, 30.15], [-13.35, 5.1, 29.52], [0.17, 6.74, 27.87], [-0.09, 4.37, 24.48], [-0.8, 6.04, 22.63], [-13.06, 5.23, 22.51], [0.04, 6.92, 19.65], [-2.22, 7.56, 31.81], [-3.31, 9.22, 30.15], [-0.92, 8.4, 29.52], [-2.73, 0.13, 27.87], [-2.13, 7.57, 24.19], [-3.28, 9.16, 22.54], [-0.64, 8.5, 22.11], [-2.54, 0.27, 20.57], [-5.12, 0.95, 31.81], [-6.21, 2.61, 30.15], [-3.82, 1.79, 29.52], [-4.94, 3.44, 27.87], [-5.02, 0.74, 24.43], [-6.2, 2.5, 22.97], [-3.74, 1.79, 22.25], [-5.06, 3.39, 20.64], [-4.77, 5.91, 31.81], [-5.86, 7.57, 30.15], [-3.48, 6.75, 29.52], [-4.59, 8.39, 27.87], [-4.74, 5.95, 24.53], [-6.03, 7.47, 22.96], [-3.68, 6.66, 22.15], [-4.63, 8.26, 20.33], [-6.98, 9.22, 31.81], [-8.76, 0.96, 30.15], [-6.38, 0.14, 29.52], [-7.49, 1.78, 27.87], [-6.97, 9.22, 24.55], [-8.81, 0.9, 22.88], [-5.68, 9.89, 22.24], [-7.48, 1.55, 20.64], [-9.88, 2.61, 31.81], [-10.97, 4.26, 30.15], [-8.58, 3.44, 29.52], [-9.7, 5.09, 27.87], [-9.77, 2.56, 24.62], [-10.8, 4.31, 23.12], [-8.57, 3.42, 22.22], [-9.27, 4.55, 19.9], [-7.32, 4.26, 31.81], [-8.42, 5.92, 30.15], [-6.03, 5.1, 29.52], [-7.15, 6.74, 27.87], [-7.24, 4.16, 24.63], [-8.56, 5.8, 23.15], [-6.25, 4.99, 22.31], [-7.31, 6.8, 20.79], [-9.53, 7.56, 31.81], [-10.63, 9.22, 30.15], [-8.24, 8.4, 29.52], [-10.05, 0.13, 27.87], [-9.52, 7.56, 24.83], [-10.63, 9.31, 23.24], [-8.51, 8.28, 22.43], [-10.33, 0.13, 20.8], [-12.43, 0.95, 31.81], [-13.52, 2.61, 30.15], [-11.14, 1.79, 29.52], [-12.25, 3.44, 27.87], [-12.5, 1.09, 24.69], [-13.68, 2.57, 22.96], [-11.2, 1.91, 22.43], [-12.26, 3.69, 20.76], [-12.09, 5.91, 31.81], [-13.18, 7.57, 30.15], [-10.79, 6.75, 29.52], [-11.91, 8.39, 27.87], [-12.08, 5.85, 24.86], [-13.31, 7.53, 23.26], [-10.84, 6.74, 22.7], [-11.93, 8.15, 20.98]], "largest_force_eV_per_A": 0.041}, "notes_on_the_results": {"warnings": ["The crystals have begun to react or mix, and the values include that. These atoms have lost at least half of their shortest bonds to their own crystal, and are bonded to the other: 1 Te of CuTe (from Cu to Fe) and 1 Te of CuTe (from Cu to Al)."]}, "run_times": ["structure search with the learned potential PET-MAD and D3 (222 atoms): 423 s on 16 vCPUs (AMD EPYC).", "r²SCAN+rVV10 relaxation of a slab in our DFT code, 3 runs (96 to 222 atoms): 84 to 1,698 s each on 16 vCPUs (Intel Xeon).", "r²SCAN+rVV10 single point of a slab in our DFT code, 3 runs (96 to 222 atoms): 90 to 830 s each on 16 vCPUs (Intel Xeon)."]}